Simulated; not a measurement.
{"property": "binding energies and charge levels of a defect pair", "host": "germanium", "formula": "Ge", "space_group": "Fd-3m", "defect": "Ga on a site of Ge next to S on a site of Ge", "symbol": "Ga_Ge–S_Ge", "method": "The defects' values and the gaps are calculated by DFT, and not measured. The main ones are the hybrid HSE06's, with r²SCAN's beside them where those were obtained. The program is the DFT code, a plane-wave PAW code, at 420 eV, with one mean-value k-point in each supercell. In every functional the cell is held at r²SCAN's lattice, and the host's sites and the distances between them are r²SCAN's. At each charge r²SCAN relaxed many starts in the small cell (sites, bonds made or broken, spins and random moves), and the best of those in the main cell. HSE06 then relaxed the best few at the charges that might be stable, with further starts where a carrier might settle on one atom. In the main cell the lowest states' energies add r²SCAN's change from that k-point to a 2×2×2 mesh. Charged cells have Kumagai and Oba's correction (Phys. Rev. B 89, 195205), by our own code, with the static permittivity. Band edges are the perfect crystal's in the same functional, a hybrid's from a coarse mesh plus r²SCAN's change to a fine one, and they aren't shifted to the measured gap. As a check of the size, r²SCAN's lowest structures were relaxed again in the large cell. There is no spin–orbit coupling, dispersion term or vibrational energy. Each run's spin is collinear and fixed. Open shells with no net spin were tried only on dangling bonds in a covalent crystal, or where some moments had turned over by themselves. Holes on separate anions were mostly tried only with parallel spins, so their net spin is undecided.", "known_error": "Against 60 measured levels of pairs, most of them in Si and none a deep one in an oxide, this method's HSE06 missed by 0.09 eV on average and by at most 0.42, so close levels or spins may be in the wrong order, and 14 of the 60 came out metastable or at or beyond a band's edge. Against 18 measured binding energies HSE06 missed by 0.21 eV on average and by at most 0.74, nearly always binding too strongly. Other functionals' values weren't checked against measurements. Levels in wide-gap oxides and nitrides are probably less sure, since they move with the share of exact exchange. The large cell moved about 95% of r²SCAN's levels and bindings by 0.09 eV or less, though it tends to move a layered host's further. Searching 61 defects again, with three times the random moves, found a lower state in HSE06 for 5 of them, by 0.2 to 0.5 eV, and at 7 of 183 stable charges.", "definitions": "The two parts are nearest neighbours of their kinds of site, and an interstitial lies beside its partner or on an atom beside it. A binding energy is the separate parts' energy less the pair's, so it's positive where they attract. At a fixed charge the parts share it in the cheapest way that their counted states allow, which may leave a hole (h⁺) or an electron (e⁻) to the crystal. At a given Fermi level each has its own stable charge, and electrons come and go at that level. A neutral defect is the lowest of its neutral state and its charged ones with their carriers given to the crystal, at the band's edge or self-trapped. Each charge has the lowest sites, shape and spin that were found for it, so a level may join states on unlike sites. Levels are thermodynamic. Stable charges, structures and unlabelled values are HSE06's. A level at or just beyond an edge is of a localised state, and may lie inside the real gap, above all where HSE06's is too narrow. Another functional's values are for the same charges, from its own valence band, and may lie outside its own gap. They're left out where no such state was obtained in it, or its lowest isn't counted. A state isn't counted if a carrier has over 30% of its weight spread on the far half of the atoms, so shallow, hydrogen-like levels are missing, and such a donor or acceptor shows as charged across the gap. Nor is one in which the host breaks down at an extreme charge, by joining its anions with more holes than the parts bring or by further atoms leaving their sites, though most that have a milder charge's shape do count, as do most pairs with v_O at +2. Such states weren't searched in full. A state's energy is its cell's less the perfect cell's, with its electrons exchanged at the valence band's top and no reservoir for its atoms. Its nearest atoms are in Å from its middle. An atom's moment is the spin in its share of the cell, which can be a neighbour's dangling bond's. A small v is a vacancy.", "notes_with_values_in_HSE06_unless_they_name_another_method": [], "band_gap_eV": {"HSE06": 0.75, "r2SCAN": 0.35}, "binding_energies": {"at_fixed_charge": [{"reaction": "Ga_Ge(-1) + S_Ge(+2) → Ga_Ge–S_Ge(+1)", "binding_eV": {"HSE06": 1.04, "r2SCAN": 1.0, "r2SCAN_in_the_large_cell": 0.99}}, {"reaction": "Ga_Ge(-1) + S_Ge(+1) → Ga_Ge–S_Ge(0)", "binding_eV": {"HSE06": 0.77}}, {"reaction": "Ga_Ge(-1) + S_Ge(0) → Ga_Ge–S_Ge(-1)", "binding_eV": {"HSE06": 0.56}}], "by_fermi_level_in_HSE06": [{"fermi_level": "the valence band's top", "reaction": "Ga_Ge(-1) + S_Ge(+2) → Ga_Ge–S_Ge(+1)", "binding_eV": {"HSE06": 1.04}}, {"fermi_level": "mid-gap", "reaction": "Ga_Ge(-1) + S_Ge(+1) → Ga_Ge–S_Ge(+1) + e⁻", "binding_eV": {"HSE06": 0.96}}, {"fermi_level": "the conduction band's bottom", "reaction": "Ga_Ge(-1) + S_Ge(0) → Ga_Ge–S_Ge(-1)", "binding_eV": {"HSE06": 0.56}}], "between_neutral_defects_in_HSE06": {"binding_eV": {"HSE06": 1.22}, "with_their_carriers_in_the_crystal": ["Ga_Ge(-1)"]}, "further_apart_in_r2SCAN": {"charge": 1, "about": "Some pairings beyond nearest neighbours, on the nearest pair's kinds of site, each relaxed once at its spin, with no search. A negative energy means that it's bound more strongly.", "pairings": [{"sites_apart_Å": 4.01, "energy_above_the_nearest_pair_eV": {"r2SCAN": 0.54}}, {"sites_apart_Å": 4.71, "energy_above_the_nearest_pair_eV": {"r2SCAN": 0.64}}, {"sites_apart_Å": 5.68, "energy_above_the_nearest_pair_eV": {"r2SCAN": 0.68}}]}}, "stable_charges_in_HSE06": [1, 0, -1], "charge_transition_levels": [{"transition": "(+1/0)", "above_valence_band_eV": {"HSE06": 0.57}, "below_conduction_band_in_HSE06_eV": 0.18}, {"transition": "(0/-1)", "above_valence_band_eV": {"HSE06": 0.66}, "below_conduction_band_in_HSE06_eV": 0.09}], "parts_alone": {"Ga_Ge": {"stable_charges_in_HSE06": [-1], "charge_transition_levels": []}, "S_Ge": {"stable_charges_in_HSE06": [2, 1, 0], "charge_transition_levels": [{"transition": "(+2/+1)", "above_valence_band_eV": {"HSE06": 0.29, "r2SCAN": 0.04, "r2SCAN_in_the_large_cell": 0.1}, "below_conduction_band_in_HSE06_eV": 0.46}, {"transition": "(+1/0)", "above_valence_band_eV": {"HSE06": 0.45, "r2SCAN": 0.27, "r2SCAN_in_the_large_cell": 0.4}, "below_conduction_band_in_HSE06_eV": 0.3}]}}, "states": [{"method": "HSE06, with r²SCAN's change to the finer mesh in its energy", "charge": 1, "stable_for_fermi_levels_eV": [0.0, 0.57], "net_spin_μB": 0, "structure": "One Ga lies on a 4-fold site of Ge, with 3 Ge at 2.44 Å and 1 S at 2.58 Å. One S lies on a 4-fold site of Ge, with 3 Ge at 2.48 Å and 1 Ga at 2.58 Å. Those two atoms are 2.58 Å apart.", "energy_eV": {"HSE06": 3905.908}, "of_which_Kumagai_Oba_correction_eV": 0.049, "nearest_atoms": ["Ga -0.75 -0.75 -0.74", "S 0.75 0.75 0.74", "Ge 0.73 -2.12 -2.11", "Ge -2.12 0.73 -2.11", "Ge -2.12 -2.12 0.73", "Ge 2.15 2.15 -0.73", "Ge -0.74 2.15 2.16", "Ge 2.15 -0.74 2.16"]}, {"method": "HSE06, with r²SCAN's change to the finer mesh in its energy", "charge": 0, "stable_for_fermi_levels_eV": [0.57, 0.66], "net_spin_μB": 1, "structure": "One S lies on a 4-fold site of Ge, with 3 Ge at 2.49 to 2.50 Å and 1 Ga at 2.53 Å. One Ga lies on a 4-fold site of Ge, with 3 Ge at 2.44 Å and 1 S at 2.53 Å. Those two atoms are 2.53 Å apart. Its largest moments, in μB, are 0.12 on Ge, 0.12 on Ge and 0.11 on Ge.", "energy_eV": {"HSE06": 3906.473}, "of_which_Kumagai_Oba_correction_eV": 0, "nearest_atoms": ["S -0.73 -0.73 0.73", "Ga 0.73 0.73 -0.73", "Ge -0.71 2.12 -2.12", "Ge 2.12 -0.71 -2.12", "Ge 2.12 2.12 0.71", "Ge -2.13 -2.13 -0.79", "Ge -2.13 0.79 2.13", "Ge 0.80 -2.13 2.13"]}, {"method": "HSE06, with r²SCAN's change to the finer mesh in its energy", "charge": -1, "stable_for_fermi_levels_eV": [0.66, 0.75], "net_spin_μB": 0, "structure": "One S lies between the sites, with 2 Ge at 2.34 Å and 1 Ga at 2.44 Å. One Ga lies on a 4-fold site of Ge, with 3 Ge at 2.43 to 2.44 Å and 1 S at 2.44 Å. A 4-fold site of Ge is empty, 1.02 Å from the S and 2.53 Å from the Ga. Those two atoms are 2.44 Å apart.", "energy_eV": {"HSE06": 3907.135}, "of_which_Kumagai_Oba_correction_eV": 0.087, "nearest_atoms": ["S -0.12 -0.90 0.12", "Ga 0.80 1.16 -0.80", "Ge -1.92 1.02 1.92", "Ge -2.08 -1.79 -0.81", "Ge 0.81 -1.79 2.08", "Ge 2.19 -0.26 -2.19", "Ge -0.73 2.55 -2.10", "Ge 2.10 2.55 0.73", "Ge -0.65 -3.16 -2.23", "Ge 2.23 -3.16 0.65"], "next_state_found": {"method": "HSE06", "higher_by_eV": {"HSE06": 0.58}, "net_spin_μB": 0, "structure": "One Ge lies between the sites, with 1 S at 2.29 Å and 4 Ge at 2.52 to 3.24 Å. One S lies between the sites, with 2 Ge at 2.29 to 2.34 Å and 1 Ga at 2.44 Å. One Ga lies on a 4-fold site of Ge, with 3 Ge at 2.42 to 2.45 Å and 1 S at 2.44 Å. A 4-fold site of Ge is empty, 1.81 Å from the Ge, 1.08 Å from the S and 2.60 Å from the Ga. A 4-fold site of Ge is empty, 1.18 Å from the Ge, 2.40 Å from the S and 4.12 Å from the Ga. The two empty sites are 2.46 Å apart."}}], "search": {"charges_tried": [-3, -2, -1, 0, 1, 2, 3], "r2SCAN_relaxations_in_the_small_cell": 308, "r2SCAN_relaxations_in_the_main_cell": 21, "HSE06_relaxations": 4}, "host_crystal": {"lattice": "relaxed in r²SCAN", "primitive_cell_Å": ["0.0000 2.8377 -2.8377", "-2.8373 -2.8377 0.0000", "0.0000 2.8377 2.8377"], "atoms_Å": ["Ge -2.1280 0.7094 -2.1283", "Ge -0.7093 2.1283 2.1283"], "static_permittivity_in_r2SCAN_xx_yy_zz": [17.6, 17.6, 17.6], "supercells": {"small": {"atoms": 64, "nearest_image_Å": 11.3}, "main": {"atoms": 216, "nearest_image_Å": 17.0, "matrix": [[3, 6, 3], [3, 0, 3], [3, 0, -3]], "k_point": [0.23, -0.23, -0.25]}, "large": {"atoms": 440, "nearest_image_Å": 23.7}}}, "run_times": ["search of many r²SCAN relaxations, four at a time, in the small cell, 11 runs (64 atoms): 505 to 2,024 s each on 16 vCPUs (AMD EPYC).", "r²SCAN relaxation, in the main cell: 79 s on 32 vCPUs (AMD EPYC).", "r²SCAN relaxation, in the main cell, 24 runs: 6 to 21 s each on one H100.", "HSE06 band edges, in the primitive cell (2 atoms): 10 s on 32 vCPUs (AMD EPYC).", "r²SCAN band edges, in the primitive cell, 2 runs (2 atoms): 6 to 20 s each on 32 vCPUs (AMD EPYC).", "HSE06 relaxation, in the main cell, 5 runs: 16 to 44 s each on one H100.", "r²SCAN single point, in the main cell on 2×2×2 k-points: 239 s on 32 vCPUs (AMD EPYC).", "r²SCAN single point, in the main cell on 2×2×2 k-points, 10 runs: 11 to 20 s each on one H100.", "r²SCAN single point, in the main cell, 3 runs: 5 to 8 s each on one H100.", "r²SCAN relaxation, in the large cell, 4 runs: 14 to 47 s each on one H100."]}